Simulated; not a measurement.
{"formula": "LaNb2Co9", "space_group": "R-3m", "property": "magnetocrystalline anisotropy and orbital moments", "method": {"name": "r²SCAN with spin–orbit coupling, in the projected form, by second variation, summed by tetrahedra, without the spins' canting", "program": "dft", "known_error": "On 20 ferromagnetic metals in our tests, given their measured structures and orders, it had the measured easy direction for 16 and the anisotropy constant within a factor of two for 10, but another order can reverse its sign. r²SCAN has no unique form for spins that can tilt. On 60 random magnets with small cells, in the DFT code but with smearing, older PAW data and coarser k-meshes, the spin–orbit part in its multicollinear form, which we trust less, differed from the projected form's by a median of 21%, and had the other sign for 6."}, "notes": ["The anisotropy field is 2K/M, the magnetic hardness is √(K/μ₀M²), and the bound on the energy product is for a coercivity as large as that field.", "The anisotropy is for 0 K, and includes the dipolar energy. We haven't tested the orbital moments against measurements.", "An element's sites are numbered as they come in the structure.", "The remaining notes are on the crystal's structure and ground state.", "r²SCAN puts the magnetic metals Cr, Fe and Co too low in energy beside many of their compounds, so one that has been made can seem unstable, most of all where that element is among its competing phases.", "r²SCAN can give a metal moments that are too large, or that the real one lacks, and can choose the wrong order."], "values": {"anisotropy_constant_MJ_per_m3": 4.73, "anisotropy_energy_meV_per_magnetic_atom": 0.54, "easy_axis": "c", "direction_is_clear_of_the_k_point_error": true, "anisotropy_field_T": 12, "magnetic_hardness_parameter": 2.43, "bound_on_the_energy_product_kJ_per_m3": 200, "spin_magnetisation_T": 1.0, "orbital_moments_μB": {"spins along c": {"La": -0.03, "Nb": 0.01, "Co1": 0.101, "Co2": 0.131, "Co3": 0.103}, "spins along a": {"La": -0.02, "Nb": 0.01, "Co1": 0.087, "Co2": 0.085, "Co3": 0.092}}}, "structure": {"cell": {"a": 4.892, "c": 23.665}, "sites": [["La", "3a", 0, 0, 0], ["Nb", "6c", 0, 0, 0.1464], ["Co", "3b", 0, 0, 0.5], ["Co", "6c", 0, 0, 0.3314], ["Co", "18h", 0.1653, 0.8347, 0.2468]], "relaxed_in": "r²SCAN", "starting_structure": "a guess, made by putting other elements into a known structure and scaling its cell"}, "ground_state": {"method": "r²SCAN", "program": "dft", "energy_above_hull_meV_per_atom": 91, "magnetic_order": "ferromagnetic"}, "notes_on_the_results": {"notes": ["Spin–orbit coupling is added to the collinear state by second variation. In r²SCAN the spin moments within atomic spheres are La −0.21, Nb 0.03, Co1 1.89, Co2 1.77, Co3 1.73 μB.", "The easy axis is c. Spins at right angles to it, along a, cost 0.54 meV per magnetic atom more, so K = 4.73 MJ/m³, to within about 0.03 from the k-points and how they are summed.", "In meV per magnetic atom, the energy along a less that along c is made of +0.52 from spin–orbit coupling in second variation with smearing, +0.01 from removing the smearing and +0.01 from the dipolar fields between the atoms (without a sample's shape). Half the change in each element's spin–orbit energy is La +0.12, Nb +0.04, Co +0.35. That splits what two elements cause together equally between them, and would add up to the first part if second order were exact.", "Orbital moments are means over a site's atoms, projected on orthogonalised (Löwdin) atomic orbitals, in second variation, and positive where parallel to the atom's spin.", "The dipolar part is summed over the spin density of the run without spin–orbit coupling. It leaves out each atom's field on itself, taking an atom to be all the points that lie nearest to it.", "In its projected form, r²SCAN sees the spin density only along the direction that is being tested, so a tilt of the spins away from that direction has no exchange field. Symmetry lets the spins cant when they lie along some of these directions. The projected form leaves out the energy of that canting, which can exceed the whole anisotropy, and reverse its sign.", "By the DFT code's own check, the state without spin–orbit coupling may be unstable. No lower one was sought, and it could have another anisotropy.", "The finest k-mesh has 2,048 points. The directions' energies are summed on it by tetrahedra, which have no smearing but converge more slowly with the k-mesh. The density, the spin and orbital moments and the elements' shares have a Gaussian smearing of 0.1 eV. The PAW data and the cutoff, of 561 eV, are the defaults of the DFT code."]}, "run_times": {"this_property": ["r²SCAN single point (12 atoms, 256 k-points, spin-polarised): 65 s on 4 vCPUs (Intel Xeon).", "NumPy and SciPy, dipolar sum over the spin density: 11 s on 4 vCPUs (Intel Xeon).", "r²SCAN single point with force-theorem magnetic anisotropy, continued from the converged state (12 atoms, 256 k-points, 2,048-point k-mesh for the non-self-consistent bands, spin-polarised): 11 min on 4 vCPUs (Intel Xeon).", "Together these used 48 vCPU-minutes."]}}